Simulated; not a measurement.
{"formula": "BaRu4Sn6", "space_group": "I-42m", "property": "optical response and colour of a metal", "method": {"name": "r²SCAN", "program": "dft", "known_error": "In our tests on 21 metals, its reflectance near 633 nm missed the measured one by 4 percentage points in the median, but by 19 to 28 in copper, TiN and AuAl₂, and in an earlier test by 38 in VN."}, "notes": ["The spectrum is that of independent particles, without local fields or spin–orbit coupling. The free electrons' damping isn't calculated, but taken as 0.1 eV. The transitions between bands are smeared by 0.1 eV, and their lifetimes, which would smooth peaks and dips, are left out.", "A reflectance is a flat surface's at normal incidence, and the colour is that of its mirror reflection in daylight. They and ε are means over polarisations. The film is free-standing and has that mean ε, and the sunlight is AM1.5G. The sphere is far smaller than the wavelength, and a value for a range is a mean over photon energy. The dip is the lowest clear local minimum from 390 to 750 nm, and its place is only rough.", "The lowest plasmon is taken as the first energy at which ε₁ rises through zero with an ε₂ under 2, or under 5 if that zero is sharp. The strongest peak of energy loss can lie far higher. Over 8 eV ε₁ often grazes zero, so the plasmon can be many eV wide, and another zero could have counted. Its energy hasn't been tested against measurement."], "structure": {"cell": {"a": 7.02, "c": 9.812}, "sites": [["Ba", "2a", 0, 0, 0], ["Ru", "8i", 0.1594, 0.1594, 0.4152], ["Sn", "4c", 0, 0.5, 0], ["Sn", "8i", 0.1849, 0.1849, 0.7031]], "relaxed_in": "r²SCAN", "starting_structure": "a calculated one, made by putting other elements into a structure from the Materials Project or the Crystallography Open Database and relaxing it with the learned potential PET-OMat"}, "values": {"unscreened_plasma_energy_of_free_electrons_eV": 1.23, "least_unscreened_plasma_energy_over_polarisations_eV": 1.07, "polarisation_of_plasmon_and_onset": "along c", "lowest_plasmon_eV": 13.05, "interband_onset_eV": null, "reflectance_percent": {"450 nm": 52, "550 nm": 47, "633 nm": 46, "650 nm": 45}, "permittivity_at_633_nm": {"ε1": 15, "ε2": 16}, "dip_in_reflectance": {"wavelength_nm": 720, "reflectance_percent": 43}, "interband_ε2": {"0.5 eV": 42, "0.75 eV": 13, "1 eV": 12, "1.25 eV": 16, "1.5 eV": 18, "2 eV": 17, "3 eV": 18, "5 eV": 9.8}, "colour_CIELAB": {"L*": 74, "a*": -1, "b*": -4, "C*": 4}, "sunlight_absorbed_by_an_opaque_piece_percent": 53, "daylight_through_a_10_nm_film_percent": 22, "width_of_hyperbolic_range_eV": 0.0, "absorption_of_a_small_sphere_in_water_um2_per_um3": {"400 to 700 nm": 9.1, "700 to 1350 nm": 4.0}, "mean_interband_ε2_from_800_to_2500_nm": 17}, "ground_state": {"method": "r²SCAN", "program": "dft", "energy_above_hull_meV_per_atom": 38, "magnetic_order": "none"}, "notes_on_the_results": {"notes": ["The free electrons' plasma energy is 1.23 eV (1.1 across c and 1.5 along c). The plasmon is given for light polarised along c, where the crystal conducts best. That polarisation's ε₁ first rises through zero at 0.63 eV, but with an ε₂ of 21 that is too damped to count as a plasmon. The lowest zero that is sharp, or has little loss, is the plasmon at 13.05 eV.", "Up to 8 eV, the mean ε₂ of the transitions between bands has a local peak of 23 at 2.6 eV. For light polarised along c, the ε₂ of the transitions between bands is already over 1 at 0.3 eV, the lowest energy that is looked at, so no onset is given. A clear window, in which it stays under 1 just above the plasmon, is looked for only where the plasmon lies under 5 eV.", "At 633 nm, depending on the polarisation, it reflects 48% across c and 41% along c, a contrast of 7 points.", "Between 0.5 and 5 eV, a small sphere of it in water absorbs with its most prominent peak at 0.72 eV, where its cross-section for each volume is 4.7 μm² per μm³ and ε is 1.1 + 14i for the polarisation that absorbs most. By 5 eV that cross-section has risen further, to 54. The sphere's plasmon needs ε₁ near −3.5 and a small ε₂.", "From 3.35 eV to 3.92 eV, ε₁ is negative for one polarisation and positive for another, and that is the widest of several such stretches. But to count as hyperbolic it has to be larger in size than ε₂ in both, and no such range is 0.05 eV wide. Within that stretch it comes nearest at 3.81 eV, where ε is −0.66 + 13i across c and 0.74 + 14i along c."]}, "run_times": {"this_property": ["r²SCAN single point with independent-particle optics (11 atoms, 7×7×7 k-mesh, 174 bands, k·p interpolation between the k-points): 2.7 min on 4 vCPUs (AMD EPYC)."]}}